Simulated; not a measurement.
{"formula": "YMgSn", "space_group": "P-62m", "property": "Bader charges", "method": {"name": "r²SCAN, with Bader's analysis of the density", "program": "our DFT code", "known_error": "In our tests on over 100 crystals, our DFT code's and VASP's mean charges of an element differed by 0.01 e in the median, and by about 0.3 e at most, in perchlorates, where our DFT code's match a calculation with all the electrons."}, "notes": ["Sites are numbered by element in the order of the structure's list, and are given only where an element's atoms differ by 0.05 e or more.", "A Bader charge is not an oxidation state: in a salt it's usually smaller, and in an alloy it also counts how the atoms share the space.", "Our own script averages the atoms' charges, and gives any maximum of the density on a bond between two like atoms of a non-metal or metalloid to those atoms.", "Electrons between the atoms, as in an electride, count as an atom's unless the density has a maximum there.", "The values leave out spin–orbit coupling.", "The remaining notes are on the crystal's structure and ground state.", "r²SCAN can give a metal moments that are too large, or that the real one lacks, and can choose the wrong order."], "values": {"mean_charges_e": {"Y": 1.47, "Mg": 1.41, "Sn": -2.88}, "charges_of_unlike_sites_e": {"Sn1": -3.12, "Sn2": -2.76}, "mean_basin_volumes_Å3": {"Y": 19.2, "Mg": 8.2, "Sn": 49.0}}, "structure": {"cell": {"a": 7.717, "c": 4.445}, "sites": [["Y", "3f", 0.4051, 0, 0], ["Mg", "3g", 0.7489, 0, 0.5], ["Sn", "1a", 0, 0, 0], ["Sn", "2d", "1/3", "2/3", 0.5]], "relaxed_in": "r²SCAN", "starting_structure": "a calculated one from the Alexandria database"}, "ground_state": {"method": "r²SCAN", "program": "our DFT code", "energy_above_hull_meV_per_atom": 70, "magnetic_order": "ferromagnetic"}, "notes_on_the_results": {"notes": ["The remaining notes are on the crystal's structure and ground state.", "The crystal lies 70 meV per atom above another structure of this formula, one built by analogy with a form of TbMgSn, in space group I4/mmm."]}, "run_times": {"this_property": ["Our DFT code, r²SCAN single point with Bader charges, 2 runs (9 atoms, 588 k-points, spin-polarised): 82 s to 1.7 min each on 16 vCPUs (Intel Xeon)."]}}